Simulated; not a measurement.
{"formula": "Sr3Ag4Sn4", "space_group": "Immm", "property": "relaxed structure and formation energy", "method": {"name": "r²SCAN", "program": "dft", "known_error": "On alloys and other crystals with few anions or none in our tests, it missed measured formation enthalpies by 0.05 eV per atom and volumes by 1.5% on average. Its competing phases and elements may have used any of our builds. Put on one zero, their energies agreed within 0.13 meV per atom in nine of ten, but about one magnetic run in fifty ended in another state."}, "notes": ["The values with spin–orbit coupling rest on a further run, with no atom moved. All the others leave it out.", "The hull is built from a list of measured and predicted phases of these elements, in the same method. Most of those were relaxed by a learned potential and then loosely by DFT, which in a few left the potential's cell as it was.", "In our tests the cohesive energies of 22 transition metals missed by 0.4 eV per atom on average, and a compound carries its elements' errors in proportion.", "The states at the Fermi level are averaged over about 0.1 eV.", "A label such as Sr1 counts that element's sites, in the structure's order.", "The formation energy is relative to fcc Sr (ferromagnetic in r²SCAN, unlike the real metal; the moments lower that metal by about 8 meV per Sr atom), fcc Ag and grey Sn.", "r²SCAN puts grey tin, the reference for Sn, about 0.1 eV per atom too far below white tin, the metal (against the real difference in Mehl et al., arXiv:2010.07168). So a metal's formation energy can be about 0.1 eV too high for each Sn atom, as our fit to measured intermetallics also finds, with a wide scatter. That changes its energy above the hull only where elemental Sn is a competing phase."], "structure": {"cell": {"a": 4.624, "b": 4.773, "c": 27.667}, "sites": [["Sr", "2a", 0, 0, 0], ["Sr", "4j", 0.5, 0, 0.3485], ["Ag", "4i", 0, 0, 0.2514], ["Ag", "4j", 0.5, 0, 0.097], ["Sn", "4i", 0, 0, 0.4492], ["Sn", "4j", 0.5, 0, 0.1952]], "relaxed_in": "r²SCAN", "before_relaxation": {"source": "a guess, made by putting other elements into a known structure and scaling its cell", "space_group": "Immm", "cell": {"a": 4.776, "b": 4.78, "c": 27.332}, "sites": [["Sr", "2a", 0, 0, 0], ["Sr", "4j", 0.5, 0, 0.3481], ["Ag", "4i", 0, 0, 0.2497], ["Ag", "4j", 0.5, 0, 0.0985], ["Sn", "4i", 0, 0, 0.4489], ["Sn", "4j", 0.5, 0, 0.1986]]}}, "values": {"formation_energy_eV_per_atom": -0.458, "energy_above_hull_meV_per_atom": 30, "cohesive_energy_eV_per_atom": 3.18, "band_gap_eV": 0.0, "states_at_fermi_level_per_eV_per_atom": 0.4, "unenhanced_sommerfeld_coefficient_mJ_per_K2_per_mol_of_atoms": 0.95, "density_g_per_cm3": 6.36, "volume_Å3_per_atom": 27.75, "magnetic_order": "none", "formation_energy_with_spin_orbit_eV_per_atom": -0.46, "band_gap_with_spin_orbit_eV": 0.0, "states_at_fermi_level_with_spin_orbit_per_eV_per_atom": 0.41, "dimensions_of_bonding": 3, "is_polar": false, "nearest_neighbours_Å": {"Ag–Sn": 2.71, "Sr–Ag": 3.54, "Sr–Sn": 3.54}, "neighbours": {"Sr1": "4 Ag at 3.54 Å and 8 Sn at 3.61 Å", "Sr2": "6 Sn (4 at 3.54 and 2 at 3.62 Å) and 8 Ag (2 at 3.54 and 6 at 3.65 Å) [1 more Sn at 4.24 Å]", "Ag1": "4 Sn (2 at 2.79 and 2 at 2.81 Å), 4 Ag at 3.32 Å and 4 Sr (2 at 3.54 and 2 at 3.65 Å)", "Ag2": "3 Sn (2 at 2.71 and 1 at 2.72 Å) and 6 Sr (2 at 3.54 and 4 at 3.65 Å)", "Sn1": "2 Ag at 2.71 Å, 1 Sn at 2.81 Å and 6 Sr (4 at 3.61 and 2 at 3.62 Å)", "Sn2": "5 Ag (1 at 2.72, 2 at 2.79 and 2 at 2.81 Å) and 4 Sr at 3.54 Å [1 more Sr at 4.24 Å]"}, "lowest_mixture_of_other_formulas": [{"formula": "SrAgSn", "space_group": "Imm2", "share_of_atoms": 0.545, "formation_energy_eV_per_atom": -0.578, "structure_is_by_analogy": true}, {"formula": "SrAg2Sn2", "space_group": "I4/mmm", "share_of_atoms": 0.455, "formation_energy_eV_per_atom": -0.381, "structure_is_from": "the Materials Project"}], "energy_above_that_mixture_meV_per_atom": 30}, "notes_on_the_results": {"notes": ["DFT reaches this structure both by itself and after a learned potential has taken the relaxation's first steps. No distortion of lower symmetry was looked for, except any that an order of spins or orbitals brings, so the crystal may be unstable against one.", "Another structure of this formula, one from Alexandria in space group Immm too, lies 3 meV per atom above the crystal, which counts as a tie, and its volume is about 5% smaller.", "No lower state came from starting with parallel spins."]}, "run_times": {"relaxation_and_ground_state": ["The learned potential PET-MAD, first guess at the structure, which DFT may not use (11 atoms): 15 s on 4 vCPUs (AMD EPYC).", "r²SCAN single point, 6 runs (11 atoms): from 19 s (35 k-points, spin-polarised) to 55 s (288 k-points) on 4 vCPUs (Intel Xeon), summing to 3.0 min.", "r²SCAN relaxation, 2 runs (11 atoms): 16 s (288 k-points, 5 steps) and 27 s (144 k-points, 6 steps) on 16 vCPUs (Intel Xeon).", "r²SCAN relaxation (11 atoms, 49 k-points, 5 steps): 21 s on 4 vCPUs (Intel Xeon).", "r²SCAN single point with band energies (11 atoms, 144 k-points, bands at 156 k-points): 35 s on 16 vCPUs (Intel Xeon).", "r²SCAN single point with density of states (11 atoms, 144 k-points, 1,152-point k-mesh for the density of states): 24 s on 16 vCPUs (Intel Xeon).", "r²SCAN+SOC single point with density of states (11 atoms, 144 k-points, 1,152-point k-mesh for the density of states): 46 s on 16 vCPUs (AMD EPYC).", "Together these used 54 vCPU-minutes."]}}